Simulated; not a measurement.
{"formula": "CaMoO3", "space_group": "P2_1/c", "property": "effective masses", "method": {"name": "r²SCAN+U without spin–orbit coupling or phonons, as the bare bands' conductivity masses, averaged over each edge's carriers at 300 K", "program": "The DFT code and BoltzTraP2 26.3.1"}, "notes": ["A carrier's mass is the harmonic mean over directions.", "The distance to the next band is the least at one k-point, among the states within 0.1 eV of the edge.", "The moments are held in their order, which a real crystal may have lost at 300 K. Another order, even of nearly the same energy, can halve or double a heavy mass.", "Values are capped at 50 mₑ. A heavier mass is only rough, and the interpolation's noise can make it far too light.", "These masses can depend strongly on the U, and with the same U two codes differed by a quarter in one of our tests. Real carriers in such a crystal may hop as small polarons, which are left out.", "Coordinates of k are in the reciprocal axes of the conventional cell.", "The remaining notes are on the crystal's structure and ground state.", "The gap in r²SCAN+U may be too narrow, but a U on Mo or W can also open a gap in a crystal that is really a metal.", "r²SCAN+U can choose the wrong magnetic order, or give one to a crystal that really has none."], "caution": "Some of these results are doubtful; see the notes after them.", "values": {"electron_mass_mₑ": 2.4, "electron_masses_by_direction_mₑ": {"at 16° from a": 1.9, "at 16° from the normal to the ab plane": 2.6, "along b": 3.0}, "electron_density_of_states_mass_mₑ": 2.8, "effective_density_of_conduction_states_at_300_K_per_cm3": 1.2e+20, "conduction_bottom_at": "zone-boundary point k = (0, 0.5, 0.5)", "distance_to_the_next_conduction_band_of_its_spin_eV": 0.06, "hole_mass_mₑ": 4.1, "hole_masses_by_direction_mₑ": {"along c": 2.1, "along b": 4.0, "along a": "over 50"}, "hole_density_of_states_mass_mₑ": 6.0, "effective_density_of_valence_states_at_300_K_per_cm3": 3.7e+20, "valence_top_at": "zone-boundary point k = (0.5, 0.5, 0.5)", "distance_to_the_next_valence_band_of_its_spin_eV": 0.02}, "structure": {"cell": {"a": 7.711, "b": 5.466, "c": 5.692, "beta": 89.97}, "sites": [["Ca", "4e", 0.2502, 0.0164, 0.4458], ["Mo", "2a", 0, 0, 0], ["Mo", "2b", 0.5, 0, 0], ["O", "4e", 0.0486, 0.2037, 0.6957], ["O", "4e", 0.2503, 0.5951, 0.5308], ["O", "4e", 0.4482, 0.1933, 0.709]], "relaxed_in": "r²SCAN+U (U = 2.7 eV on Mo)", "starting_structure": "a calculated one from the Alexandria database"}, "ground_state": {"method": "r²SCAN+U", "program": "dft", "energy_above_hull_meV_per_atom": 0, "magnetic_order": "antiferromagnetic"}, "notes_on_the_results": {"notes": ["Holes, whose edge lies at the zone-boundary point k = (0.5, 0.5, 0.5): 2.09 mₑ along c, 4.04 along b and 130 along a, with a harmonic mean of 4.10. Their density-of-states mass, with all bands and valleys, is 6.03 mₑ. At the edge's own wavevector, the next band of its spin lies 0.11 eV lower. Among the states within 0.1 eV of the edge, that vertical distance falls to about 0.02 eV.", "HSE06 puts the valence top at zone-boundary point k = (0, 0.5, 0.5), so the holes' masses may differ from these.", "The remaining notes are on the crystal's structure and ground state.", "The crystal's structure is within 0.1 Å of space group Pnma."], "on_the_method": {"known_error": "We have no test on magnets or on bands as narrow as its holes', whose masses depend strongly on the functional and the U, and whose real carriers often hop as small polarons."}}, "run_times": {"this_property": ["r²SCAN+U single point with band energies, 5 runs (20 atoms, 160 k-points, spin-polarised): from 39 s (bands at 110 k-points) to 67 s (bands at 320 k-points) on 16 vCPUs (AMD EPYC), summing to 4.5 min.", "BoltzTraP2, band interpolation and Boltzmann transport (20 atoms, 12 bands, 642 irreducible k-points): 13 s on 4 vCPUs (Intel Xeon).", "Together these used 73 vCPU-minutes."]}}